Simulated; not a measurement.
{"formula": "Bi2Mo2O9", "space_group": "P2_1/c", "property": "relaxed structure and ground state", "method": {"name": "PBE0", "program": "dft", "in_general": "The crystal is relaxed with density functional theory in a plane-wave PAW code, using PBE0, a hybrid functional with a quarter of exact exchange, with spin. DFT starts from a learned potential's guess (PET-MAD or PET-OMat) where that lies near the starting structure, and from the starting structure too where the guess goes far. A few collinear magnetic orders are tried wherever a moment survives, and the relaxation keeps the starting symmetry unless such an order lowers it. All this is at 0 K, for perfectly ordered crystals, without zero-point energy, spin–orbit coupling, a Hubbard U or long-range dispersion forces. Here r²SCAN relaxes each crystal first and searches its magnetic orders. PBE0 then relaxes it again on a coarser k-mesh, and its energy is corrected to the usual mesh by the change that r²SCAN shows between the two. In HSE06, where we tested it, that leaves an error of about 2 meV per atom in an insulator, and up to 20 in a metal. Where both functionals give a crystal no moments and a gap of over 0.15 eV, and r²SCAN shows that the coarser mesh displaces its structure, that is corrected in the same way.", "caveats": ["Here k is in the reciprocal axes of the conventional cell. PBE0 is meant for wide gaps. In our tests, those that it put under 5 eV were 0.5 eV too wide on average, though ZnO's and AgCl's were a little too narrow.", "Spin–orbit coupling, which is left out, may narrow this gap. In our tests on 266 insulators with bismuth, pooled over methods from PBE and r²SCAN to hybrids and G₀W₀, it took 0.45 eV off the gap in the median, and up to 1.7."]}, "values": {"volume_Å3_per_atom": 15.08, "density_g_per_cm3": 6.39, "formation_energy_eV_per_atom": -1.686, "band_gap_eV": 4.71, "least_direct_gap_eV": 4.76, "magnetic_order": "none"}, "structure": {"cell": {"a": 11.951, "b": 10.87, "c": 16.962, "beta": 134.64}, "sites": [["Bi", "4e", 0.0029, 0.1248, 0.2422], ["Bi", "4e", 0.3412, 0.6171, 0.2524], ["Bi", "4e", 0.3431, 0.6249, 0.6067], ["Bi", "4e", 0.3633, 0.1194, 0.5999], ["Mo", "4e", 0.0049, 0.6264, 0.9218], ["Mo", "4e", 0.0119, 0.6274, 0.5922], ["Mo", "4e", 0.3265, 0.6225, 0.9176], ["Mo", "4e", 0.3375, 0.1318, 0.923], ["O", "4e", 0.0754, 0.2439, 0.6758], ["O", "4e", 0.0768, 0.5087, 0.8975], ["O", "4e", 0.0842, 0.0057, 0.9036], ["O", "4e", 0.0983, 0.7411, 0.6956], ["O", "4e", 0.1307, 0.2011, 0.0317], ["O", "4e", 0.1485, 0.0597, 0.5991], ["O", "4e", 0.1631, 0.5669, 0.6055], ["O", "4e", 0.1705, 0.6844, 0.0581], ["O", "4e", 0.2075, 0.5125, 0.8126], ["O", "4e", 0.2152, 0.2535, 0.8958], ["O", "4e", 0.2188, 0.7437, 0.9069], ["O", "4e", 0.2289, 0.0108, 0.8281], ["O", "4e", 0.4248, 0.548, 0.0431], ["O", "4e", 0.4404, 0.0736, 0.0586], ["O", "4e", 0.4539, 0.6847, 0.9073], ["O", "4e", 0.4594, 0.1818, 0.9087], ["O", "4e", 0.463, 0.736, 0.754], ["O", "4e", 0.4741, 0.0093, 0.7465]], "relaxed_in": "PBE0", "starting_structure": "a measured one from the Crystallography Open Database", "before_relaxation": {"space_group": "P2_1/c", "cell": {"a": 11.899, "b": 10.813, "c": 16.86, "beta": 134.76}, "sites": [["Bi", "4e", 0.0027, 0.1232, 0.2441], ["Bi", "4e", 0.3408, 0.6228, 0.253], ["Bi", "4e", 0.345, 0.6229, 0.6033], ["Bi", "4e", 0.3566, 0.1209, 0.6002], ["Mo", "4e", 0.0053, 0.625, 0.9216], ["Mo", "4e", 0.0079, 0.6272, 0.5893], ["Mo", "4e", 0.3301, 0.623, 0.9173], ["Mo", "4e", 0.3365, 0.1321, 0.9209], ["O", "4e", 0.075, 0.241, 0.674], ["O", "4e", 0.079, 0.505, 0.899], ["O", "4e", 0.091, 0.006, 0.907], ["O", "4e", 0.098, 0.74, 0.694], ["O", "4e", 0.137, 0.2, 0.038], ["O", "4e", 0.143, 0.056, 0.595], ["O", "4e", 0.158, 0.563, 0.605], ["O", "4e", 0.168, 0.687, 0.056], ["O", "4e", 0.211, 0.512, 0.808], ["O", "4e", 0.214, 0.249, 0.899], ["O", "4e", 0.22, 0.743, 0.909], ["O", "4e", 0.227, 0.011, 0.823], ["O", "4e", 0.432, 0.546, 0.044], ["O", "4e", 0.436, 0.066, 0.053], ["O", "4e", 0.449, 0.692, 0.903], ["O", "4e", 0.453, 0.187, 0.903], ["O", "4e", 0.467, 0.739, 0.752], ["O", "4e", 0.472, 0.007, 0.745]]}}, "measured": ["The calculation began from the structure of COD 1529758 (Chen and Sleight, Journal of Solid State Chemistry, 1986)."], "notes_on_the_results": {"notes": ["Relaxed Bi₂Mo₂O₉: space group P2_1/c, 104 atoms in the primitive cell, 15.08 Å³ per atom, 6.39 g/cm³", "Neighbours: Bi1 has 8 O at 2.33 to 2.57 Å [BiO₈ square antiprism]. Bi2 has 8 O at 2.15 to 2.90 Å. Bi3 has 8 O (3 at 2.17 to 2.23 and 5 at 2.62 to 2.94 Å). Bi4 has 8 O at 2.18 to 2.99 Å. Mo1, Mo2, Mo3 and Mo4 have 4 O at 1.71 to 1.80 Å [MoO₄ tetrahedron, angles 105 to 117°]. O1, O7, O9 and O13 have 1 Mo at 1.75 to 1.78 Å and 1 Bi at 2.23 to 2.40 Å (Mo–O–Bi 135 to 142°). O2, O3, O10, O11, O14 and O15 have 1 Mo at 1.74 to 1.80 Å and 2 Bi (1 at 2.36 to 2.56 and 1 at 2.83 to 2.99 Å). O4, O6, O8 and O12 have 1 Mo at 1.75 to 1.80 Å and 2 Bi at 2.47 to 2.79 Å. O5 and O16 have 1 Mo at 1.71 to 1.72 Å and 1 Bi at 2.62 to 2.89 Å (Mo–O–Bi 131 to 148°). O17 and O18 have 3 Bi at 2.15 to 2.22 Å. The shortest Bi–Bi distance is 3.54 Å, Bi–Mo 3.79 Å and Mo–Mo 3.88 Å.", "Formation energy: −1.686 eV per atom, from rhombohedral Bi (space group R-3m), bcc Mo (space group Im-3m) and O₂ molecules.", "Magnetism: no moments.", "r²SCAN had relaxed the crystal to 14.84 Å³ per atom.", "Band gap (PBE0): 4.71 eV, indirect, from the zone-boundary point k = (0, 0, 0.5) to a point near k = (0.5, 0, −0.33). The least direct gap is 4.76 eV, at a point near k = (0.18, 0, 0.06). Spin–orbit coupling, which is left out, may narrow this gap. In our tests on 266 insulators with bismuth, pooled over methods from PBE and r²SCAN to hybrids and G₀W₀, it took 0.45 eV off the gap in the median, and up to 1.7. On this structure r²SCAN's gap is 3.24 eV, and its least direct gap is 3.27 eV. Here k is in the reciprocal axes of the conventional cell. PBE0 is meant for wide gaps. In our tests, those that it put under 5 eV were 0.5 eV too wide on average, though ZnO's and AgCl's were a little too narrow."]}, "run_times": {"this_calculation": ["The learned potential PET-MAD, first guess at the structure, which DFT may not use (104 atoms): 50 s on 4 vCPUs (AMD EPYC).", "r²SCAN single point, 3 runs (104 atoms): from 40 s (8 k-points, spin-polarised) to 69 s (36 k-points) on 16 vCPUs (AMD EPYC), summing to 3.0 min.", "r²SCAN single point (104 atoms, 2 k-points): 36 s on 4 vCPUs (AMD EPYC).", "r²SCAN relaxation (104 atoms, 8 k-points, 7 steps): 48 s on 16 vCPUs (AMD EPYC).", "PBE0 relaxation (104 atoms, 2 k-points, 8 steps): 16 min on 32 vCPUs (Intel Xeon).", "r²SCAN single point with band energies, 4 runs (104 atoms, 8 k-points): from 68 s (bands at 16 k-points) to 99 s (bands at 45 k-points) on 16 vCPUs, summing to 5.8 min.", "PBE0 single point with band energies (104 atoms, 2 k-points, bands at 3 k-points): 3.0 min on 32 vCPUs (AMD EPYC).", "Together these used 13 vCPU-hours."]}}